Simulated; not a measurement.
{"formula": "K2MgMnBr6", "space_group": "P2_1/c", "property": "electric field gradients and quadrupole couplings", "method": {"name": "r²SCAN+U+rVV10 (U = 1.7 eV on Mn)", "program": "dft", "known_error": "In our tests on 74 crystals, none a known magnet or with a U, 83 quadrupole couplings lay typically 10% from the measured ones, but small ones can be far off, and in four salts with nearly degenerate d orbitals Fe's Mössbauer splittings were mostly 1.6 to 3 times too large."}, "notes": ["The gradients are for atoms at rest. Vzz is the tensor's principal value of largest size. A coupling is the size of eQVzz/h, for the isotope's tabulated quadrupole moment Q (Stone, IAEA, INDC(NDS)-0833, 2021). A site's number counts its element's sites in the structure's order.", "The gradients are those of the magnetic state, whose order, uneven filling of the orbitals or slight distortion can give a site a gradient or an asymmetry that the structure's symmetry forbids. Where it makes a site's atoms differ, the largest is given. An NQR line leaves out the hyperfine field of that order, which would split it.", "The remaining notes are on the crystal's structure and ground state.", "In our tests on five chlorides and bromides, the gap in r²SCAN with a U was up to 1.5 eV too narrow.", "r²SCAN+U+rVV10 can choose the wrong magnetic order, or give one to a crystal that really has none."], "values": {"sites": {"K": {"Vzz_1e21_V_per_m2": -0.58, "asymmetry": 0.65, "isotope": "39K", "quadrupole_coupling_size_MHz": 0.851, "highest_NQR_line_MHz": 0.454}, "Mg": {"Vzz_1e21_V_per_m2": 0.129, "asymmetry": 0.47, "isotope": "25Mg", "quadrupole_coupling_size_MHz": 0.619, "highest_NQR_line_MHz": 0.179}, "Mn": {"Vzz_1e21_V_per_m2": 0.38, "asymmetry": 0.45, "isotope": "55Mn", "quadrupole_coupling_size_MHz": 3.06, "highest_NQR_line_MHz": 0.885}, "Br1": {"Vzz_1e21_V_per_m2": 19.3, "asymmetry": 0.22, "Vzz_axis": "towards a neighbouring Mn", "isotope": "79Br", "quadrupole_coupling_size_MHz": 144, "highest_NQR_line_MHz": 72.5}, "Br2": {"Vzz_1e21_V_per_m2": 18.6, "asymmetry": 0.02, "Vzz_axis": "at 14° to its shortest bond (to Mg)", "isotope": "79Br", "quadrupole_coupling_size_MHz": 138, "highest_NQR_line_MHz": 69.2}, "Br3": {"Vzz_1e21_V_per_m2": 18.6, "asymmetry": 0.02, "Vzz_axis": "towards a neighbouring Mn", "isotope": "79Br", "quadrupole_coupling_size_MHz": 139, "highest_NQR_line_MHz": 69.4}}}, "structure": {"cell": {"a": 7.238, "b": 7.509, "c": 12.698, "beta": 124.73}, "sites": [["K", "4e", 0.2736, 0.0709, 0.75], ["Mg", "2a", 0, 0, 0], ["Mn", "2d", 0.5, 0, 0.5], ["Br", "4e", 0.1666, 0.0079, 0.2491], ["Br", "4e", 0.2367, 0.7009, 0.0402], ["Br", "4e", 0.3422, 0.1993, 0.0404]], "relaxed_in": "r²SCAN+U+rVV10 (U = 1.7 eV on Mn)", "starting_structure": "a calculated one from the Alexandria database"}, "ground_state": {"method": "r²SCAN+U+rVV10", "program": "dft", "energy_above_hull_meV_per_atom": 26, "magnetic_order": "antiferromagnetic"}, "notes_on_the_results": {"notes": ["By Löwdin's projections, Br1's p orbital along the axis of Vzz holds 1.83 electrons, and the two across it 1.94 each on average; Br2's p orbital along the axis of Vzz holds 1.83 electrons, and the two across it 1.94 each on average; Br3's p orbital along the axis of Vzz holds 1.83 electrons, and the two across it 1.94 each on average. These counts move charge from anions to cations, so they compare only between sites with like neighbours, and to about 0.03 electron. In our tests an imbalance of under 0.2 electron followed the gradient poorly."]}, "run_times": {"this_property": ["r²SCAN+U+rVV10 single point with electric field gradients (20 atoms, 72 k-points, spin-polarised): 74 s on 16 vCPUs (Intel Xeon).", "r²SCAN+U+rVV10 single point (20 atoms, 72 k-points, spin-polarised): 77 s on 16 vCPUs (Intel Xeon).", "Together these used 40 vCPU-minutes."]}}